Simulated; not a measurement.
{"formula": "NbVMn2", "space_group": "Pmma", "property": "optical response and colour of a metal", "method": {"name": "r²SCAN", "program": "dft", "known_error": "In our tests on 21 metals, its reflectance near 633 nm missed the measured one by 4 percentage points in the median, but by 19 to 28 in copper, TiN and AuAl₂, and in an earlier test by 38 in VN."}, "notes": ["The spectrum is that of independent particles, without local fields or spin–orbit coupling. The free electrons' damping isn't calculated, but taken as 0.1 eV. The transitions between bands are smeared by 0.1 eV, and their lifetimes, which would smooth peaks and dips, are left out.", "A reflectance is a flat surface's at normal incidence, and the colour is that of its mirror reflection in daylight. They and ε are means over polarisations. The film is free-standing and has that mean ε, and the sunlight is AM1.5G. The sphere is far smaller than the wavelength, and a value for a range is a mean over photon energy. The dip is the lowest clear local minimum from 390 to 750 nm, and its place is only rough.", "These are the figures of the magnetic order that is given, and can change much with that order. The plasma energy and colour can be far off if the moments are false.", "The lowest plasmon is taken as the first energy at which ε₁ rises through zero with an ε₂ under 2, or under 5 if that zero is sharp. The strongest peak of energy loss can lie far higher. Over 8 eV ε₁ often grazes zero, so the plasmon can be many eV wide, and another zero could have counted. Its energy hasn't been tested against measurement.", "The remaining notes are on the crystal's structure and ground state.", "r²SCAN can give a metal moments that are too large, or that the real one lacks, and can choose the wrong order."], "values": {"unscreened_plasma_energy_of_free_electrons_eV": 5.13, "least_unscreened_plasma_energy_over_polarisations_eV": 4.45, "polarisation_of_plasmon_and_onset": "along b", "lowest_plasmon_eV": 11.25, "interband_onset_eV": null, "reflectance_percent": {"450 nm": 51, "550 nm": 49, "633 nm": 50, "650 nm": 50}, "permittivity_at_633_nm": {"ε1": 5.2, "ε2": 20}, "dip_in_reflectance": {"wavelength_nm": 500, "reflectance_percent": 49}, "interband_ε2": {"0.5 eV": 57, "0.75 eV": 38, "1 eV": 29, "1.25 eV": 22, "1.5 eV": 19, "2 eV": 19, "3 eV": 23, "5 eV": 11}, "colour_CIELAB": {"L*": 76, "a*": 1, "b*": -1, "C*": 2}, "sunlight_absorbed_by_an_opaque_piece_percent": 42, "daylight_through_a_10_nm_film_percent": 23, "width_of_hyperbolic_range_eV": 0.0, "absorption_of_a_small_sphere_in_water_um2_per_um3": {"400 to 700 nm": 11, "700 to 1350 nm": 6.1}, "mean_interband_ε2_from_800_to_2500_nm": 31}, "structure": {"cell": {"a": 4.297, "b": 3.038, "c": 8.782}, "sites": [["Nb", "2e", 0.25, 0, 0.1269], ["V", "2e", 0.25, 0, 0.6224], ["Mn", "2f", 0.25, 0.5, 0.3838], ["Mn", "2f", 0.25, 0.5, 0.8641]], "relaxed_in": "r²SCAN", "starting_structure": "a calculated one from the Alexandria database"}, "ground_state": {"method": "r²SCAN", "program": "dft", "energy_above_hull_meV_per_atom": 82, "magnetic_order": "ferrimagnetic"}, "notes_on_the_results": {"notes": ["The free electrons' plasma energy is 5.13 eV (5.3 along a, 5.5 along b and 4.5 along c). The plasmon is given for light polarised along b, where the crystal conducts best. That polarisation's ε₁ first rises through zero at 1.58 eV, but with an ε₂ of 19 that is too damped to count as a plasmon. The lowest zero that is sharp, or has little loss, is the plasmon at 11.25 eV.", "Up to 8 eV, the mean ε₂ of the transitions between bands has a local peak of 23 at 3.1 eV. For light polarised along b, the ε₂ of the transitions between bands is already over 1 at 0.3 eV, the lowest energy that is looked at, so no onset is given. A clear window, in which it stays under 1 just above the plasmon, is looked for only where the plasmon lies under 5 eV.", "At 633 nm, depending on the polarisation, it reflects 51% along a, 50% along b and 48% along c, a contrast of 3 points.", "The absorption of a small sphere of it in water has no strong, clear peak between 0.5 and 5 eV, but rises to 45 μm² per μm³ by 5 eV. The sphere's plasmon needs ε₁ near −3.5 and a small ε₂.", "From 3.24 eV to 3.61 eV, ε₁ is negative for one polarisation and positive for another, and that is the widest of several such stretches. But to count as hyperbolic it has to be larger in size than ε₂ in both, and no such range is 0.05 eV wide. Within that stretch it comes nearest at 3.40 eV, where ε is 0.54 + 21i along a, −1.0 + 21i along b and 0.98 + 21i along c."]}, "run_times": {"this_property": ["r²SCAN single point with independent-particle optics (8 atoms, 792 k-points, 396-point k-mesh for the optics, 137 bands, k·p interpolation between the k-points, spin-polarised): 62 s on 16 vCPUs (AMD EPYC)."]}}